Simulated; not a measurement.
{"step": "SiF3I* → SiF2I* + F*", "face": "NbSi₂(10-12)", "about": "Part of a network of reactions for the thermal atomic layer deposition of NbSi2 on itself. The slab was cut from the crystal at rev-vdW-DF2's lattice (a = 4.810, c = 6.607 Å), and is 7.6 Å thick, with its lowest 52% of atoms held and Si outermost. In rev-vdW-DF2 it had the lowest surface energy, by only 1 to 3%, of 24 endings of 6 low-index faces that aren't polar, each in its smallest cell, at chemical potentials midway between those of the film's equilibria with its two neighbouring solids. In rev-vdW-DF2's tests of this slab with Cl, CO and an adatom, a finer k-mesh than the energies' moved an energy of adsorption by up to 0.006 eV (0.5%), a wider cell (where the site was the same) by 0.01 eV (1.0%), and more held layers by 0.03 eV (2.5%), where the percentages are of those energies' mean size.", "method": "Plane-wave PAW DFT in our DFT code. rev-vdW-DF2 made the structures and vibrations, from starts that learned potentials proposed, and r²SCAN+rVV10, optB88-vdW and RPBE are single points on those structures. optB88-vdW is close kin to rev-vdW-DF2, so their agreement shows little, and RPBE has no dispersion, so it binds large fragments too weakly. A star marks what is adsorbed. Each fragment is alone in its cell on a clean face, where a film that grows is crowded and rough. Energies are electronic, with no zero-point energy unless they say so. The slab is Nb27Si60, with its lowest 45 atoms held, in a cell of 1.53 nm² by 25 Å, with a dipole correction. Its k-mesh is 2×2 shifted for structures and 3×3 shifted for energies, which are extrapolated from a Gaussian smearing of 0.2 eV. Each energy had a search for lower electronic states. rev-vdW-DF2's also tested for a magnet, and the other methods have spin only where it found one. Reactants and products are each at their lowest found, and apart, from runs that aren't among those timed here. For a metal complex that any cycle doses, a whole silane, H2, O2, O3 and N2O, that is only among the forms in which it lands from the gas.", "search": "The learned potential PET-MAD began 36 scans and 80 guesses with the bonds half made, and refined the lowest. Another learned potential climbed from 32 copies of the lowest tops.", "known_errors": ["Against 9 binding energies of H, O and small molecules on Ru, Rh and Ir, derived from measurements, the mean absolute error was 0.33 eV (29% of the mean size) in rev-vdW-DF2, 0.49 (43%) in r²SCAN+rVV10, 0.33 (29%) in optB88-vdW and 0.29 (25%) in RPBE. In rev-vdW-DF2, all of them were too strong. RPBE's error is mostly that of NH₃ and two alkanes, which it binds too weakly or not at all. In rev-vdW-DF2, 7 differences between them of over 0.2 eV (0.61 on average) were 25% off, and 100% had the right sign. So rev-vdW-DF2 missed our pass mark (0.2 eV and 25%, with differences under 50% off and 85% right in sign). Trends between faces are barely tested. No measured case had a halogen, a precursor or a large ligand, or was on Mo or a compound.", "A random 162 steps were searched again on PET-MAD alone, about three times as hard and from another seed. In rev-vdW-DF2 its top was over 0.1 eV lower (about 14% of a typical barrier) in 24, and that much higher in 11. Only 10 of the lower ones were converged saddles that lead to the products, and those were at most 0.5 eV lower.", "As a test of the program alone, VASP made r²SCAN+rVV10 single points on the same structures for 1099 steps of smaller fragments without spin. Its barriers differed from our DFT code's by a mean 0.004 eV (0.6% of their mean size), and by at most 0.03."], "outcome": "Its barrier is unknown, which doesn't show that the step is slow. DFT converged no saddle on the lowest proposed path, and gave no sound estimate of its top.", "reaction_energy_eV": {"rev-vdW-DF2": -0.72, "r²SCAN+rVV10": -0.67, "optB88-vdW": -0.66, "RPBE": -0.34, "range": "0.38 eV, 64% of their mean size (0.06 eV without RPBE)", "signs": "agree"}, "notes": ["SiF3I* is taken as it lands from the gas, with no full bond from its Si to the slab. A form with one may be much lower, and may be the one in which it lands on another face."], "run_times": ["a search for a fragment's poses with the learned potential PET-MAD (92 atoms): 911 s on 16 vCPUs (Intel Xeon).", "a search for a step's saddles with the learned potential PET-MAD (92 atoms): 3,120 s on 16 vCPUs (Intel Xeon).", "rev-vdW-DF2 search for a saddle and its ends in our DFT code, with the learned potential PET-MAD choosing the steps (92 atoms): 7,739 s on 16 vCPUs (Intel Xeon).", "rev-vdW-DF2 relaxation of a slab in our DFT code (87 atoms): 33 s on 16 vCPUs (AMD EPYC).", "rev-vdW-DF2 single point on a slab in our DFT code, with a search for lower electronic states, 2 runs (87 atoms): 16 to 175 s each on 16 vCPUs (AMD EPYC).", "r²SCAN+rVV10 single point on a slab in our DFT code, with a search for lower electronic states (87 atoms): 89 s on 16 vCPUs (AMD EPYC).", "optB88-vdW single point on a slab in our DFT code, with a search for lower electronic states (87 atoms): 48 s on 16 vCPUs (AMD EPYC).", "RPBE single point on a slab in our DFT code, with a search for lower electronic states (87 atoms): 24 s on 16 vCPUs (AMD EPYC).", "searches for saddles and their ends with a learned potential, and not DFT (92 atoms): 25 s on one shared H100.", "rev-vdW-DF2 relaxation of a held top in our DFT code, with the learned potential PET-MAD choosing the steps (92 atoms): 95 s on 16 vCPUs (AMD EPYC)."]}